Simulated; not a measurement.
{"formula": "FePS3", "space_group": "C2/m", "property": "the optical frequencies, with the atoms that move in each", "method": {"name": "lattice dynamics at Γ, starting from the crystal as relaxed in HSE06+D3", "program": "Our DFT code for the ground state", "in_general": "The harmonic frequencies at the zone centre of the primitive cell are calculated in the ground state's own method and magnetic order, for a metal or an insulator. They leave out the longitudinal shift, anharmonicity and the rest of the zone, so they can't show that a crystal is stable. Against 15 or more crystals' measurements, r²SCAN's and HSE06's highest frequency was typically 2 or 3% off, more if soft. Our DFT code gives the force constants, or VASP the forces on displaced atoms, from which our own scripts take them. The scripts impose the crystal's symmetry and the acoustic sum rule, and find the modes."}, "caution": "Some of these results are doubtful; see the notes after them.", "structure": {"cell": {"a": 5.874, "b": 10.192, "c": 6.553, "beta": 107.36}, "sites": [["Fe", "4g", 0, 0.1681, 0], ["P", "4i", 0.4427, 0, 0.8265], ["S", "4i", 0.2487, 0, 0.2509], ["S", "8j", 0.25, 0.3338, 0.2546]], "relaxed_in": "HSE06+D3", "starting_structure": "a measured one from the Crystallography Open Database"}, "values": {"lowest_optical_vibration_at_Γ_in_cm⁻¹": null, "highest_vibration_at_Γ_without_the_longitudinal_shift_in_cm⁻¹": null}, "notes_on_the_results": {"notes": ["Optical vibrations: no result. Its electrons found their state only from a start with a U, so the response's own runs could settle in another."], "on_the_method": {"caveats": ["D3's coefficients change steeply with this crystal's size, which may have given it a false cell, energy, modulus or magnetic order."]}}}